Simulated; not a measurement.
{"formula": "Nb5MoSb2", "space_group": "P-4m2", "property": "Mössbauer parameters", "of": {"nucleus": "121Sb"}, "method": {"name": "r²SCAN", "program": "dft", "known_error": "In our tests its isomer shifts missed 16 measured ones by 0.5 mm/s on average, and its quadrupole couplings missed 83 measured ones of various elements, three of them Sb's, by 10% in the median."}, "notes": ["The parameters are for atoms at rest. Velocities are for the γ ray of 37.13 keV. The coupling is eQVzz, for the ground level's tabulated quadrupole moment Q of −543 mb (Stone, IAEA, INDC(NDS)-0833, 2021).", "The isomer shift is against InSb, from the density at the nucleus by a straight line that is fitted to the measured shifts of 16 sites. In our tests that line put InSb itself at +0.47 mm/s, and not at zero. How well it ranks similar crystals hasn't been tested.", "Spin–orbit coupling is left out, which can move the gradients at and beside Sb. In our tests it moved some heavy elements' by next to nothing, and Bi's in Bi₂Se₃ by over half."], "values": {"sites": {"Sb": {"isomer_shift_mm_per_s": 3.4, "quadrupole_coupling_mm_per_s": -1.06, "Vzz_1e21_V_per_m2": 2.42, "asymmetry": 0.58, "Vzz_axis": "at right angles to c"}}}, "structure": {"cell": {"a": 5.245, "c": 5.24}, "sites": [["Nb", "1a", 0, 0, 0], ["Nb", "4k", 0.2497, 0.5, 0.2504], ["Mo", "1d", 0, 0, 0.5], ["Sb", "2g", 0, 0.5, 0.7498]], "relaxed_in": "r²SCAN", "starting_structure": "a guess, made by putting other elements into another crystal's structure, and relaxing or resizing it with learned potentials"}, "ground_state": {"method": "r²SCAN", "program": "dft", "energy_above_hull_meV_per_atom": 0, "magnetic_order": "none"}, "notes_on_the_results": {"notes": ["By Löwdin's projections, Sb's valence shell holds 1.34 s and 3.45 p electrons, of which the p orbital along the axis of Vzz holds 1.15 electrons, and the two across it 1.15 each on average. These counts move charge from anions to cations, so they compare only between sites with like neighbours, and to about 0.03 electron. In our tests an imbalance of under 0.2 electron followed the gradient poorly. In a few test crystals an s electron was worth about −19 mm/s of shift, and a p electron +1."]}, "run_times": {"this_property": ["r²SCAN single point with electric field gradients (8 atoms, 2,662 k-points): 21 s on 16 vCPUs (AMD EPYC).", "r²SCAN single point with electric field gradients (8 atoms, 1,296 k-points): 42 s on 4 vCPUs (AMD EPYC).", "r²SCAN single point (8 atoms, 588 k-points): 31 s on 4 vCPUs (AMD EPYC).", "Together these used 10 vCPU-minutes."]}}